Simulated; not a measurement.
{"formula": "YSn", "space_group": "Cmcm", "property": "electric field gradients and quadrupole couplings", "method": {"name": "r²SCAN", "program": "dft", "known_error": "In our tests on 74 crystals, 83 quadrupole couplings of various elements lay typically 10% from the measured ones, and within 25% four times in five, though small ones can be far off."}, "notes": ["The gradients are for atoms at rest. Vzz is the tensor's principal value of largest size.", "Spin–orbit coupling is left out, which can move the gradients at and beside Sn. In our tests it moved some heavy elements' by next to nothing, and Bi's in Bi₂Se₃ by over half."], "caution": "Some of these results are doubtful; see the notes after them.", "values": {"sites": {"Y": {"Vzz_1e21_V_per_m2": -0.8, "asymmetry": 0.92}, "Sn": {"Vzz_1e21_V_per_m2": -13.5, "asymmetry": 0.29, "Vzz_axis": "along a"}}}, "structure": {"cell": {"a": 4.501, "b": 11.419, "c": 4.287}, "sites": [["Y", "4c", 0, 0.1347, 0.25], ["Sn", "4c", 0, 0.4069, 0.25]], "relaxed_in": "r²SCAN", "starting_structure": "a calculated one from the Open Quantum Materials Database"}, "ground_state": {"method": "r²SCAN", "program": "dft", "energy_above_hull_meV_per_atom": 0, "magnetic_order": "none"}, "notes_on_the_results": {"notes": ["By Löwdin's projections, Sn's p orbital along the axis of Vzz holds 1.15 electrons, and the two across it 0.96 each on average. These counts move charge from anions to cations, so they compare only between sites with like neighbours, and to about 0.03 electron. In our tests an imbalance of under 0.2 electron followed the gradient poorly.", "At Y, a coarser mesh of k-points may change the gradient by up to a quarter, or by 0.04 × 10²¹ V/m² where it is small.", "Where the asymmetry is near 1, Vzz's sign and axis say little."]}, "run_times": {"this_property": ["r²SCAN single point with electric field gradients, 2 runs (4 atoms): 12 s (3,840 k-points) and 20 s (9,600 k-points) on 16 vCPUs (AMD EPYC).", "r²SCAN single point (4 atoms, 1,944 k-points): 29 s on 4 vCPUs (AMD EPYC).", "Together these used 10 vCPU-minutes."]}}